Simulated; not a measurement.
{"formula": "BaZnGa2Ge", "space_group": "Imm2", "property": "plasma frequency and Fermi velocity", "method": {"name": "r²SCAN", "program": "The DFT code and BoltzTraP2 26.3.1", "known_error": "In our tests on 28 metals, its plasma frequencies missed the measured ones by 13% in the median and were mostly too high, most of all in the magnets Fe and FeSn, at 1.7 and 2.6 times the measured."}, "notes": ["BoltzTraP2 interpolated the bands from 5836 irreducible k-points. The sums over the Fermi surface are at 300 K, without spin–orbit coupling. The plasma frequency is Drude's, unscreened. All electrons are taken to have one mean free path λ, which isn't calculated. Correlations that make electrons heavier are left out."], "structure": {"cell": {"a": 4.57, "b": 4.561, "c": 10.574}, "sites": [["Ba", "2a", 0, 0, 0], ["Zn", "2b", 0, 0.5, 0.2515], ["Ga", "2a", 0, 0, 0.3732], ["Ga", "2b", 0, 0.5, 0.7512], ["Ge", "2a", 0, 0, 0.6183]], "relaxed_in": "r²SCAN", "starting_structure": "a calculated one from the Alexandria database"}, "values": {"plasma_frequency_eV": 3.4, "rms_fermi_velocity_1e5_m_per_s": 6.87, "resistivity_times_mean_free_path_1e-16_ohm_m2": 31.4, "lowest_plasma_frequency_eV": 2.69, "highest_plasma_frequency_eV": 3.97, "resistivity_times_mean_free_path_along_best_axis_1e-16_ohm_m2": 24.0, "resistivity_times_mean_free_path_along_worst_axis_1e-16_ohm_m2": 45.0}, "ground_state": {"method": "r²SCAN", "program": "dft", "energy_above_hull_meV_per_atom": 21, "magnetic_order": "none"}, "notes_on_the_results": {"notes": ["The plasma frequency is 3.97 eV along b, 3.43 along a and 2.69 along c, with a root mean square of 3.40. On their own k-mesh, these sums have 0.21 states per eV and atom at the Fermi level.", "The resistivity times λ is 24.0 × 10⁻¹⁶ Ω m² along b, 31.5 along a and 45.0 along c, with a harmonic mean of 31.4."]}, "run_times": {"this_property": ["r²SCAN single point with band energies, 6 runs (5 atoms, 432 k-points): from 18 s (bands at 110 k-points) to 44 s (bands at 308 k-points) on 4 vCPUs (AMD EPYC), summing to 3.5 min.", "r²SCAN single point with band energies, 4 runs (5 atoms, 432 k-points): from 14 s (bands at 724 k-points) to 48 s (bands at 2,918 k-points) on 16 vCPUs (AMD EPYC), summing to 2.1 min.", "BoltzTraP2, band interpolation and Boltzmann transport, 4 runs (5 atoms, 4 bands): from 6 s (110 irreducible k-points) to 33 s (2,226 irreducible k-points) on 4 vCPUs (AMD EPYC), summing to 56 s.", "BoltzTraP2, band interpolation and Boltzmann transport (5 atoms, 4 bands, 5,836 irreducible k-points): 3.4 min on 32 vCPUs (AMD EPYC).", "Together these used 2.7 vCPU-hours."]}}